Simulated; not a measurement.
{"formula": "RaSrAmSbO6", "space_group": "P-1", "property": "magnetic ordering temperature, exchange couplings and magnons", "method": {"name": "r²SCAN fit to collinear orders' energies, with a classical Monte Carlo", "program": "The DFT code and UppASD 6.0.2", "known_error": "Our tests had too few crystals with such spins to give its error."}, "notes": ["The couplings are from the energies of collinear orders, with the relaxed crystal held. 23 runs were made, in cells of up to 40 atoms. The k-meshes have 32 to 64 points.", "The Curie–Weiss temperature is much rougher than an ordering temperature, and can have the wrong sign where couplings compete.", "With the same couplings, quantum spins S would have mean-field and Curie–Weiss temperatures (S + 1)/S times as large as these classical ones.", "An element's sites are numbered as they come in the structure.", "The remaining notes are on the crystal's structure and ground state.", "Nearly all the compounds of Am and Ra from which the hull is built are copies of like elements' compounds, so a missing competing phase is likelier than usual.", "A partly filled 5f shell has several states in r²SCAN, and a calculation can end in one that is up to 0.1 eV per atom above the lowest, with another gap and another ranking of the magnetic orders. In our tests against measurement, r²SCAN bound trivalent americium too weakly, by about 0.8 eV for each Am atom, and tetravalent by 0.4. So it can make americium divalent where it really isn't.", "The ground state's moments on americium are the spins alone, without the orbital moments that spin–orbit coupling brings. In trivalent americium, the usual kind, the orbital moment cancels the spin, so americium may really have no moment.", "r²SCAN puts the filled 5f levels of americium too high and the empty ones too low, so the real gap may be much wider than r²SCAN's, as it was by 1.5 to 2 eV in our tests of three dioxides.", "The ground state's two gaps alone don't show whether spin–orbit coupling has inverted the bands.", "With spin–orbit coupling a gap in r²SCAN is usually too narrow, unless the bands are inverted, so it needn't be nearer the real one than the gap without.", "r²SCAN can choose the wrong magnetic order, or give one to a crystal that really has none."], "structure": {"cell": {"a": 6.059, "b": 6.036, "c": 8.487, "alpha": 90.25, "beta": 90.49, "gamma": 89.99}, "sites": [["Ra", "2i", 0.0029, 0.5083, 0.7492], ["Sr", "2i", 0.4985, 0.0197, 0.7517], ["Am", "1a", 0, 0, 0], ["Am", "1h", 0.5, 0.5, 0.5], ["Sb", "1b", 0, 0, 0.5], ["Sb", "1e", 0.5, 0.5, 0], ["O", "2i", 0.0686, -0.0129, 0.2685], ["O", "2i", 0.2232, 0.2416, 0.5242], ["O", "2i", 0.2478, 0.2875, 0.9895], ["O", "2i", 0.2459, 0.7854, 0.5403], ["O", "2i", 0.3008, 0.7606, 0.9587], ["O", "2i", 0.4595, 0.5456, 0.2316]], "relaxed_in": "r²SCAN", "starting_structure": "a guess, made by putting other elements into another crystal's structure, with its cell estimated from like compounds, by learned potentials and a fit to DFT's volumes"}, "values": {"curie_temperature_K": null}, "ground_state": {"method": "r²SCAN", "program": "dft", "energy_above_hull_meV_per_atom": 28, "magnetic_order": "ferromagnetic"}, "notes_on_the_results": {"notes": ["Because of the f moments of Am, none of the figures below is given as a value.", "They are fitted to E = −Σ J e·e over pairs of unit vectors, so a positive J favours parallel spins. There are 12 couplings, out to 8.6 Å, which take in those of longer bonds. Of the couplings, 3 are too small to tell from none, and taken as none. The fit has no separate term for 2 bonds within that reach, the shortest at 8.55 Å, so their couplings are either missing or taken in by others. The fit misses the energies by 0.03 meV per spin, where those energies span 10 meV per spin. The spins are Am1 6.0 and Am2 6.0 μB, by the orders' net moments. Spin–orbit coupling is left out, and the functional describes the f moments of Am badly, so what follows may be far from the truth.", "The chief couplings in meV, each with the first atom's number of such neighbours: Am1–Am2 +1.87 (2 at 6.00 Å), +1.09 (2 at 6.02 Å), +0.39 (2 at 6.03 Å), +1.42 (2 at 6.05 Å); Am1–Am1 +1.40 (2 at 6.04 Å), +0.18 (2 at 6.06 Å), −0.08 (2 at 8.55 Å); Am2–Am2 +1.45 (2 at 6.04 Å), +0.76 (2 at 6.06 Å).", "All of one atom's couplings add up to: Am1 +12.5, Am2 +14.0 meV.", "In the model this order is stable against every small turn, so no spiral, canting or other order lies lower.", "In a classical Monte Carlo (UppASD) it orders at 40 K, against 51 K in mean field. The Curie–Weiss temperature is +51 K for these classical spins.", "Magnons, by UppASD's linear spin-wave theory without anisotropy: their band is 7.0 meV wide, and the stiffness D of ħω = Dq² is 25 meV Å², the geometric mean of three principal values that run from 15 to 34. That is an exchange stiffness A of 0.39 pJ/m."]}, "run_times": {"this_property": ["r²SCAN single point, 18 runs (spin-polarised): from 2.7 min (20 atoms, 64 k-points) to 28 min (40 atoms, 32 k-points) on 16 vCPUs (Intel Xeon), summing to 2.6 h.", "r²SCAN single point, 5 runs (40 atoms, spin-polarised): from 5.3 min to 19 min (both of those: 36 k-points) on 32 vCPUs, summing to 48 min.", "UppASD, classical Heisenberg Monte Carlo temperature scan with the model's ground state and spin waves (2 spins and 13 couplings per cell, supercells of some thousands of spins): 17 s on 16 vCPUs (AMD EPYC).", "Together these used 67 vCPU-hours."]}}